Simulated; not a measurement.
{"formula": "CaCu2O4", "space_group": "I4_1/a", "property": "Seebeck coefficient against doping and temperature", "of": {"carriers": "holes"}, "method": {"name": "Boltzmann equation at a constant relaxation time, on HSE06's bands with spin–orbit coupling", "program": "The DFT code and BoltzTraP2 26.3.1", "known_error": "In our tests on 16 doped crystals with gaps under 1 eV in r²SCAN, it missed 66 measured coefficients by 20 μV/K in the median, and nine in ten by under 70. Our tests had bands that were fitted to HSE06's levels at fewer k-points."}, "notes": ["Each mass is that of one parabolic band with as many holes and the same conductivity or Seebeck coefficient.", "The values without an axis are for grains of all orientations side by side.", "While one sign of carrier conducts, the coefficient depends on how the relaxation time changes with energy, and not on its length. The second set of values has scattering in proportion to the density of states, which in doped crystals missed measurements by more, nearly always falling short, and sometimes had the wrong sign.", "Doping only moves the Fermi level in the static crystal's bands, which is crude at 10²¹ per cm³. Phonon drag and polarons are left out, and whether the crystal can be so doped or so heated isn't calculated.", "The remaining notes are on the crystal's structure and ground state.", "In our tests on oxides and fluorides of Cu or Ag that is beyond divalent, the gap in r²SCAN was typically 45 to 65% narrower than HSE06's, which may itself be too wide."], "caution": "Some of these results are doubtful; see the notes after them.", "values": {"net_doping_per_cm3": [1e+18, 1e+19, 1e+20, 1e+21], "seebeck_coefficient_microvolt_per_K": {"300 K": [818, 620, 422, 225], "600 K": [867, 668, 470, 270], "900 K": [890, 691, 493, 294]}, "seebeck_coefficient_with_scattering_by_density_of_states_microvolt_per_K": {"300 K": [796, 598, 401, 210], "600 K": [869, 671, 473, 276], "900 K": [896, 698, 499, 301]}, "seebeck_coefficient_by_axis_microvolt_per_K": {"a": {"300 K": [818, 620, 422, 224], "600 K": [856, 658, 460, 259], "900 K": [881, 683, 484, 285]}, "c": {"300 K": [819, 620, 422, 226], "600 K": [876, 677, 479, 280], "900 K": [897, 698, 500, 301]}}, "conductivity_over_relaxation_time_1e18_per_ohm_m_s": {"300 K": [0.005, 0.05, 0.5, 4.8], "600 K": [0.0039, 0.039, 0.39, 3.8], "900 K": [0.0033, 0.033, 0.33, 3.2]}, "conductivity_over_relaxation_time_by_axis_1e18_per_ohm_m_s": {"a": {"300 K": [0.0037, 0.037, 0.37, 3.6], "600 K": [0.0028, 0.028, 0.28, 2.7], "900 K": [0.0022, 0.022, 0.22, 2.1]}, "c": {"300 K": [0.0076, 0.076, 0.76, 7.3], "600 K": [0.0062, 0.062, 0.62, 6.1], "900 K": [0.0054, 0.054, 0.54, 5.3]}}, "fermi_level_below_the_valence_band_top_eV": {"300 K": [-0.19, -0.13, -0.07, -0.01], "600 K": [-0.43, -0.31, -0.19, -0.06], "900 K": [-0.68, -0.5, -0.32, -0.14]}, "conductivity_mass_in_electron_masses": {"300 K": [5.6, 5.6, 5.7, 5.9], "600 K": [7.2, 7.2, 7.2, 7.4], "900 K": [8.6, 8.6, 8.7, 8.9]}, "seebeck_mass_in_electron_masses": {"300 K": [12, 12, 12, 12], "600 K": [9.0, 9.0, 9.0, 8.7], "900 K": [7.2, 7.2, 7.2, 6.9]}, "highest_power_factor_over_relaxation_time_1e10_W_per_m_K2_s": {"300 K": 24, "600 K": 28, "900 K": 27}, "doping_at_that_power_factor_per_cm3": {"300 K": 1e+21, "600 K": 1e+21, "900 K": 1e+21}, "seebeck_coefficient_at_that_power_factor_microvolt_per_K": {"300 K": 225, "600 K": 270, "900 K": 294}, "gap_of_these_bands_eV": 2.26}, "structure": {"origin_choice": 2, "cell": {"a": 5.706, "c": 9.391}, "sites": [["Ca", "4a", 0, 0.25, 0.125], ["Cu", "8d", 0, 0, 0.5], ["O", "16f", 0.1423, 0.0246, 0.3257]], "relaxed_in": "r²SCAN", "starting_structure": "a calculated one from the Materials Project"}, "ground_state": {"method": "r²SCAN", "program": "dft", "energy_above_hull_meV_per_atom": 0, "magnetic_order": "none"}, "notes_on_the_results": {"notes": ["The holes are so heavy that they may hop rather than move in bands, which the calculation assumes.", "HSE06's levels were calculated at every k-point. A rough fit to them, from r²SCAN's bands, served only to choose the first of those k-points.", "The bands have a gap of 2.26 eV, against a gap of 0.97 eV in r²SCAN with spin–orbit coupling.", "Within 0.3 eV of their top, the valence bands have maxima at a point near k = (0.1, 0.46, 0.06) (4 valleys) and at a point near k = (0, 0, 0.5) (2 valleys, 0.29 eV lower). Here k is in the reciprocal axes of the conventional cell. Valleys with a barrier of under 15 meV between them count as one. Where two bands cross, the interpolation can make the crossing look like a valley.", "The sums count the calculated bands' states within 1.2 eV of the band edges, with BoltzTraP2's limit on the Fermi function's argument (fd._FD_XMAX) set to 60. For the second set, our script finds the mean squared velocity at each energy in bins of 0.005 meV, on up to eight randomly shifted k-meshes.", "BoltzTraP2 interpolated the bands from 133 k-points that symmetry leaves distinct, and misses further points near the edges by about 2 meV. As a check, the sums were repeated with those further points in the interpolation, with other random shifts. That changes the given tables of Seebeck coefficients and conductivities by 2% or less, with a coefficient's size taken as at least 86 μV/K and at most 500.", "The highest power factor is sought among the dopings of 10¹⁷ to 10²¹ per cm³ that give the coefficient the carriers' own sign, and leave the Fermi level within 0.5 eV of the gap. At 300, 600 and 900 K it is still rising at one of those limits.", "The remaining notes are on the crystal's structure and ground state.", "Learned potentials relaxed some other structures of this formula and put them higher, and DFT didn't calculate them, so one may still be lower."]}, "run_times": {"this_property": ["r²SCAN+SOC single point with band energies, 5 runs (14 atoms, 5×5×5 k-mesh): from 11 s (bands at 6 k-points) to 27 s (bands at 72 k-points) on 16 vCPUs (AMD EPYC), summing to 99 s.", "Gaussian-process model of a hybrid's correction to the bands, 5 runs: 2 to 3 s each on 4 vCPUs (AMD EPYC), summing to 12 s.", "HSE06+SOC single point with band energies, 8 runs (14 atoms, 3×3×3 k-mesh, light settings): from 76 s (bands at 12 k-points) to 11 min (bands at 89 k-points) on 16 vCPUs, summing to 31 min.", "BoltzTraP2, band interpolation and Boltzmann transport, 2 runs (14 atoms, 12 bands): 24 s (133 irreducible k-points) and 27 s (165 irreducible k-points) on 4 vCPUs (Intel Xeon).", "BoltzTraP2, band interpolation and search for valleys (14 atoms, 12 bands, 133 irreducible k-points): 4 s on 4 vCPUs (Intel Xeon).", "Together these used 8.8 vCPU-hours."]}}